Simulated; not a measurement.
{"formula": "Ca2Ge3O8", "space_group": "C2/m", "property": "dielectric response", "method": {"name": "r²SCAN perturbation theory, at 0 K", "program": "dft", "known_error": "In our tests against measurements, in r²SCAN, electronic permittivities of main-group and closed-shell compounds were typically 4% too high (65 crystals), and static ones under 20 were 4% off (85, mostly measured at room temperature)."}, "notes": ["The indices and the reflectance, at normal incidence, hold well below the gap and above the vibrations, and the polarisability is by Clausius and Mossotti's relation. A single permittivity is a mean over directions, and the single index and the reflectance follow from the mean electronic permittivity. The principal indices are listed lowest first, and the birefringence is their spread.", "Tensors have x along a and y in the plane of a and b, and a Born tensor is that of the atom at its site's listed position, with a row for each direction of the field. An element's sites are numbered in the structure's order.", "The listed frequencies are harmonic, at Γ and transverse, with each degenerate set given once. Stability away from Γ wasn't calculated.", "The remaining notes are on the crystal's structure and ground state.", "The gap in r²SCAN is typically 20 to 30% too narrow, by our tests."], "structure": {"cell": {"a": 11.143, "b": 5.88, "c": 4.92, "beta": 110.17}, "sites": [["Ca", "4i", 0.2771, 0, 0.8354], ["Ge", "2a", 0, 0, 0], ["Ge", "4h", 0, 0.2642, 0.5], ["O", "4i", 0.0972, 0, 0.4031], ["O", "4i", 0.3948, 0, 0.5387], ["O", "8j", 0.0983, 0.2205, 0.8899]], "relaxed_in": "r²SCAN", "starting_structure": "a calculated one from the Open Quantum Materials Database"}, "values": {"static_permittivity": 10.2, "electronic_permittivity": 3.4, "ionic_permittivity": 6.84, "refractive_index": 1.84, "principal_refractive_indices": [1.787, 1.865, 1.879], "birefringence": 0.092, "reflectance_below_the_gap": 0.088, "electronic_polarisability_Å3_per_formula_unit": 16.1, "static_permittivity_tensor": [[8.75, 0, -0.9], [0, 12.4, 0], [-0.9, 0, 9.58]], "electronic_permittivity_tensor": [[3.21, 0, -0.07], [0, 3.53, 0], [-0.07, 0, 3.46]], "born_charges_e": [{"site": "Ca", "mean": 2.47, "tensor": [[2.92, 0, 0.27], [0, 2.15, 0], [0.32, 0, 2.33]]}, {"site": "Ge1", "mean": 3.73, "tensor": [[3.23, 0, -1.0], [0, 3.66, 0], [-1.01, 0, 4.29]]}, {"site": "Ge2", "mean": 3.65, "tensor": [[2.62, 0, -0.11], [0, 4.57, 0], [-0.15, 0, 3.75]]}, {"site": "O1", "mean": -2.09, "tensor": [[-1.69, 0, 0], [0, -2.2, 0], [0.09, 0, -2.37]]}, {"site": "O2", "mean": -1.95, "tensor": [[-1.96, 0, 0.35], [0, -2.41, 0], [0.28, 0, -1.47]]}, {"site": "O3", "mean": -1.97, "tensor": [[-1.75, -0.3, -0.01], [-0.34, -1.97, 0.08], [-0.02, 0.04, -2.19]]}], "infrared_active_frequencies_cm-1": [171, 191, 221, 237, 262, 337, 353, 379, 387, 396, 429, 499, 554, 591, 594, 610, 623, 708], "permittivity_that_each_adds": [0.14, 0.16, 0.13, 0.83, 1.1, 0.95, 0.0, 1.83, 0.25, 0.2, 0.21, 0.07, 0.44, 0.07, 0.39, 0.05, 0.01, 0.02], "other_optical_frequencies_cm-1": [131, 182, 225, 234, 261, 283, 322, 354, 361, 418, 462, 464, 539, 556, 617, 620, 709, 710], "highest_polar_longitudinal_frequency_cm-1": 748}, "ground_state": {"method": "r²SCAN", "program": "dft", "energy_above_hull_meV_per_atom": 18, "magnetic_order": "none"}, "notes_on_the_results": {"notes": ["Of the 6.84 that the ions add to the mean permittivity, 1.83 comes from the vibration at 379 cm⁻¹ (kinetic energy 64% O and 36% Ge), 1.10 from that at 262 cm⁻¹ (60% Ca and 36% O) and 0.95 from that at 337 cm⁻¹ (56% O and 40% Ge). The lowest vibration that adds 0.1 or more is at 171 cm⁻¹ (58% Ge and 33% Ca), and adds 0.14. The polar vibrations' mean frequency, weighted by what each adds and taken over inverse squares, is 310 cm⁻¹.", "The lowest optical vibration's kinetic energy is 76% Ge and 23% O, and the highest one's 100% O.", "The structure's symmetry forbids piezoelectricity."]}, "run_times": {"this_property": ["r²SCAN DFPT Γ-point phonons, permittivity and Born charges with their ground state (13 atoms, 60 k-points, 60-point k-mesh for the density and further k-points of its own for the field's response): 46 s on 4 vCPUs (Intel Xeon 6975P-C)."]}}